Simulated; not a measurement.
{"formula": "Y2Ir7", "space_group": "R-3m", "property": "electric field gradients and quadrupole couplings", "method": {"name": "r²SCAN", "program": "dft", "known_error": "These runs use's own PAW data, which differ from the ground state's."}, "notes": ["The gradients are for atoms at rest. Vzz is the tensor's principal value of largest size. A coupling is the size of eQVzz/h, for the isotope's tabulated quadrupole moment Q (Stone, IAEA, INDC(NDS)-0833, 2021). A site's number counts its element's sites in the structure's order.", "Spin–orbit coupling is left out, which can move the gradients at and beside Ir. In our tests it moved some heavy elements' by next to nothing, and Bi's in Bi₂Se₃ by over half."], "caution": "Some of these results are doubtful; see the notes after them.", "structure": {"cell": {"a": 5.265, "c": 39.181}, "sites": [["Y", "6c", 0, 0, 0.3529], ["Y", "6c", 0, 0, 0.4509], ["Ir", "3a", 0, 0, 0], ["Ir", "6c", 0, 0, 0.1108], ["Ir", "6c", 0, 0, 0.2224], ["Ir", "9d", 0.5, 0, 0.5], ["Ir", "18h", 0.1666, 0.8334, 0.7232]], "relaxed_in": "r²SCAN", "starting_structure": "a guess, made by putting other elements into another crystal's structure, and relaxing or resizing it with learned potentials"}, "values": {"sites": {"Y1": {"Vzz_1e21_V_per_m2": 3.55, "asymmetry": 0.0}, "Y2": {"Vzz_1e21_V_per_m2": 9.75, "asymmetry": 0.0}, "Ir1": {"Vzz_1e21_V_per_m2": -19.2, "asymmetry": 0.0, "Vzz_axis": "along c", "isotope": "191Ir", "quadrupole_coupling_size_MHz": 379, "highest_NQR_line_MHz": 190}, "Ir2": {"Vzz_1e21_V_per_m2": -9.49, "asymmetry": 0.0, "Vzz_axis": "along c", "isotope": "191Ir", "quadrupole_coupling_size_MHz": 187, "highest_NQR_line_MHz": 93.7}, "Ir3": {"Vzz_1e21_V_per_m2": -14.5, "asymmetry": 0.0, "Vzz_axis": "along c", "isotope": "191Ir", "quadrupole_coupling_size_MHz": 286, "highest_NQR_line_MHz": 143}, "Ir4": {"Vzz_1e21_V_per_m2": -14.0, "asymmetry": 0.96, "Vzz_axis": "at right angles to c", "isotope": "191Ir", "quadrupole_coupling_size_MHz": 277, "highest_NQR_line_MHz": 158}, "Ir5": {"Vzz_1e21_V_per_m2": -16.7, "asymmetry": 0.28, "Vzz_axis": "at 37° to its shortest bond (to Ir)", "isotope": "191Ir", "quadrupole_coupling_size_MHz": 330, "highest_NQR_line_MHz": 167}}}, "ground_state": {"method": "r²SCAN", "program": "dft", "energy_above_hull_meV_per_atom": 36, "magnetic_order": "none"}, "notes_on_the_results": {"notes": ["By Löwdin's projections in the DFT code, Ir1's d orbitals hold 7.97 electrons, and dxy + dx²−y² − (dxz + dyz)/2 − dz² is +0.25, with z along the axis of Vzz; Ir3's d orbitals hold 8.00 electrons, and dxy + dx²−y² − (dxz + dyz)/2 − dz² is +0.35, with z along the axis of Vzz; Ir5's d orbitals hold 7.92 electrons, and dxy + dx²−y² − (dxz + dyz)/2 − dz² is +0.23, with z along the axis of Vzz. These counts move charge from anions to cations, so they compare only between sites with like neighbours, and to about 0.03 electron. A positive imbalance makes Vzz more positive, but uneven p orbitals, which aren't counted, often outweigh it.", "The gradient at Ir1, Ir2, Ir3, Ir4 and Ir5 is less sure than the known error says.", "At Y1 and Y2, a coarser mesh of k-points may change the gradient by up to a quarter, or by 0.04 × 10²¹ V/m² where it is small.", "Where the asymmetry is near 1, Vzz's sign and axis say little."]}, "run_times": {"this_property": ["r²SCAN single point with electric field gradients (18 atoms, 722 k-points): 3.2 min on 4 vCPUs (Intel Xeon).", "r²SCAN single point with electric field gradients on a coarser k-mesh as a check (18 atoms, 392 k-points): 62 s on 4 vCPUs (Intel Xeon).", "r²SCAN single point (18 atoms, 392 k-points): 47 s on 16 vCPUs (Intel Xeon).", "Together these used 30 vCPU-minutes."]}}